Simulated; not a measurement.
{"reaction": "Si(NEt2)(OMe)3 → Si(OMe)3 + NEt2", "what": "Loss of NEt2 from (diethylamino)trimethoxysilane as a radical, in the gas", "ligands": {"NEt2": "diethylamido", "OMe": "methoxo"}, "about": "Each species is calculated as one uncharged molecule in vacuum, in its lowest form found, whatever its form in a real solid, liquid or vapour. Molecules are chosen to fill series, and some have never been made.", "series": ["Loss of NEt2 from M(NEt2)(OMe)3 as a radical, in the gas", "Loss of X from Si(OMe)3X as a radical, in the gas", "Loss of NEt2 from Si(NEt2)Z3 as a radical, in the gas"], "method": {"program": "The DFT code, in Gaussian basis sets, with all electrons and scalar relativity (X2C).", "structures": "Shapes, conformers and spins were searched with the learned potential OrbMol-v2. The lowest few of each spin were then relaxed in PBE0-D3(BJ), which also gave the harmonic vibrations. That used x2c-TZVPPall on C and H, and the energies' basis on other atoms.", "energies": "Single points on those structures, each with a search for lower electronic states, in x2c-TZVPPall (quadruple zeta from K on) with added diffuse functions, and with no counterpoise correction. Open shells are unrestricted, and so is a singlet where that lowers it. Each species has the spin that is lowest in ωB97M-V, which is the main method. ωB97M(2) is a double hybrid.", "CCSD(T)": "On restricted Hartree–Fock orbitals, in x2c-TZVPPall, plus MP2's change on going to x2c-QZVPPall with added diffuse functions. Hf to Hg instead have cc-pwCVTZ-PP and cc-pwCVQZ-PP, with core potentials. The valence is correlated, with any shells just under it, and the rest is frozen. It isn't extrapolated to a complete basis.", "thermal_terms": "An ideal gas at 1 bar, of rigid rotors with PBE0-D3(BJ)'s unscaled harmonic vibrations. The entropy of modes under about 100 cm⁻¹ is damped by Grimme's formula. Only one conformer counts, so entropies and free energies of floppy molecules are rough. All the methods share these terms, and the spin–orbit shift.", "charges_and_bond_orders": "Intrinsic charges and spin populations come from the DFT code's own form of intrinsic atomic orbitals, and bond orders are Wiberg–Mayer indices in similar orbitals.", "spin_orbit_coupling": "Only degenerate radicals' first-order lowering is counted, from their PBE0 orbitals, or for a free atom from the DFT code's built-in PBE atom."}, "check_against_measurements": "This reaction counts as unchecked, as the check had too few cases like it. On 36 measured main-group bond enthalpies (nearly all to H, halogens or alkyls, and none of them to Ga or In), ωB97M-V is off by a mean of 10 kJ/mol (3.1%), and passes the marks that were set beforehand.", "check_of_the_search": "Of 139 random reactions that were searched again, with 2.5 times the effort and other random starts, 0 of 263 species and 2 of 32 saddles came out over 4 kJ/mol lower. The largest fall in a barrier was 41 kJ/mol (13%). The reaction enthalpies moved by a mean of 0.1 kJ/mol (0.04%). That leaves out 1 whose repeat hadn't ended.", "products_less_reactants": {"enthalpy_at_298_K_kJ_per_mol": {"ωB97M-V": 431.6, "PBE0-D3(BJ)": 401.8, "r²SCAN-D4": 385.1, "ωB97M(2)": 429.6, "CCSD(T)": 430.2}, "agreement": "The 5 values agree on its sign. They span 47 kJ/mol, or 11% of ωB97M-V's.", "its_parts_kJ_per_mol": {"ωB97M-V electronic energy": 447.0, "spin–orbit shift": 0.0, "PBE0-D3(BJ) zero-point energy": -18.3, "heating to 298 K": 2.9}, "PBE0-D3(BJ)_entropy_at_298_K_J_per_mol_K": 204, "ωB97M-V_Gibbs_energy_at_1_bar_kJ_per_mol": {"298 K": 371, "500 K": 329, "700 K": 288}, "D3(BJ)_dispersion's_part_of_PBE0's_value_kJ_per_mol": 25.9}, "the_broken_bond_in_PBE0-D3(BJ)": {"ligand": "NEt2", "distances_Å": {"Si–N": 1.698}, "bond_order": 0.85, "relaxed_force_constant_N_per_m": 460, "ligand's_intrinsic_charge_e": -0.35, "ligand's_Bader_charge_e": -0.77, "electronic_energy_to_part_the_unrelaxed_fragments_kJ_per_mol": 439, "their_relaxation_afterwards_kJ_per_mol": {"the rest": -6, "the ligand": -17}}, "ceilings_on_the_rate": {"method": "A rough ceiling, as no path was searched: the equilibrium constant, times the rate at which the two products would rejoin if every collision of hard spheres 5 Å across did so, and at most kT/h. A barrier to rejoining, a change of spin or the need to line up makes the real rate lower, perhaps by powers of ten. It's the forward rate alone, in the high-pressure limit, so a small molecule at a reactor's pressure can be far slower, and a surface far faster. The rates aren't checked against measurements, and an error of 10 kJ/mol changes one 8-fold at 300 °C. The methods share their entropies, whose error can be tenfold too, and isn't in the spread.", "200 °C": {"log10_of_the_rate_per_s": {"ωB97M-V": -27.2, "PBE0-D3(BJ)": -23.9, "r²SCAN-D4": -22.0, "ωB97M(2)": -27.0, "CCSD(T)": -27.0}, "spread_across_methods_in_powers_of_ten": 5.1, "in_ωB97M-V": {"set_by": "the products' parting", "ΔH_kJ_per_mol": 431, "log10_of_the_prefactor_of_exp(−ΔH/RT)_per_s": 20.4}}, "300 °C": {"log10_of_the_rate_per_s": {"ωB97M-V": -18.9, "PBE0-D3(BJ)": -16.2, "r²SCAN-D4": -14.7, "ωB97M(2)": -18.7, "CCSD(T)": -18.8}, "spread_across_methods_in_powers_of_ten": 4.2, "in_ωB97M-V": {"set_by": "the products' parting", "ΔH_kJ_per_mol": 430, "log10_of_the_prefactor_of_exp(−ΔH/RT)_per_s": 20.3}}, "400 °C": {"log10_of_the_rate_per_s": {"ωB97M-V": -13.1, "PBE0-D3(BJ)": -10.8, "r²SCAN-D4": -9.5, "ωB97M(2)": -12.9, "CCSD(T)": -13.0}, "spread_across_methods_in_powers_of_ten": 3.6, "in_ωB97M-V": {"set_by": "the products' parting", "ΔH_kJ_per_mol": 429, "log10_of_the_prefactor_of_exp(−ΔH/RT)_per_s": 20.2}}}, "species": [{"species": "Si(NEt2)(OMe)3", "name": "(diethylamino)trimethoxysilane", "formula": "C7H19NO3Si", "spin": "singlet", "starts_relaxed": {"by the learned potential": 48, "by DFT, until clearly higher": 2}, "in_PBE0-D3(BJ)": {"bonds_to_the_centre": [{"ligand": "NEt2", "count": 1, "distances_Å": {"Si–N": 1.698}, "bond_order": 0.85, "relaxed_force_constant_N_per_m": 460, "ligand's_intrinsic_charge_e": -0.35}, {"ligand": "OMe", "count": 3, "distances_Å": {"Si–O": 1.636}, "bond_order": 0.74, "relaxed_force_constant_N_per_m": 468, "ligand's_intrinsic_charge_e": -0.47}], "angles_degrees": {"N–Si–O": [107, 110, 116], "O–Si–O": [105, 106, 113]}, "centre's_charge_e": {"intrinsic": 1.73, "Bader": 3.24}, "dipole_moment_D": 0.92, "highest_filled_level_eV": -6.37, "orbital_gap_eV": 6.18, "zero_point_energy_kJ_per_mol": 706.5, "entropy_at_298_K_J_per_mol_K": 560, "strongest_harmonic_infrared_bands_[cm⁻¹,km/mol]": [[832, 120], [1066, 122], [1148, 571], [1220, 364], [3018, 129]], "atoms_Å": "Si 0.000 0.000 0.000; C -0.127 -2.725 2.308; C 0.990 -1.866 1.735; N 0.779 -1.467 0.353; C 1.009 -2.492 -0.647; C 2.480 -2.811 -0.866; H -1.071 -2.178 2.302; H -0.263 -3.645 1.735; H 0.097 -3.010 3.339; H 1.945 -2.397 1.816; H 1.100 -0.961 2.335; H 0.476 -3.413 -0.378; H 0.569 -2.159 -1.590; H 2.951 -3.190 0.042; H 2.595 -3.575 -1.638; H 3.025 -1.919 -1.178; C -2.529 -0.802 -0.323; O -1.605 0.049 0.311; H -2.578 -0.603 -1.398; H -3.514 -0.625 0.111; H -2.270 -1.856 -0.174; C 1.372 0.584 -2.236; O 0.143 0.336 -1.594; H 1.208 1.314 -3.031; H 1.766 -0.332 -2.685; H 2.122 0.982 -1.546; C 0.074 2.386 1.224; O 0.666 1.133 0.962; H 0.023 2.998 0.319; H 0.691 2.904 1.959; H -0.936 2.271 1.623"}}, {"species": "Si(OMe)3", "name": "trimethoxosilicon", "formula": "C3H9O3Si", "spin": "doublet", "⟨S²⟩_in_ωB97M-V": 0.751, "starts_relaxed": {"by the learned potential": 32, "by DFT, until clearly higher": 2}, "in_PBE0-D3(BJ)": {"bonds_to_the_centre": [{"ligand": "OMe", "count": 3, "distances_Å": {"Si–O": 1.635}, "bond_order": 0.82, "relaxed_force_constant_N_per_m": 456, "ligand's_intrinsic_charge_e": -0.45}], "angles_degrees": {"O–Si–O": [108]}, "centre's_charge_e": {"intrinsic": 1.34, "Bader": 2.45}, "centre's_intrinsic_spin_population": 0.73, "dipole_moment_D": 0.55, "highest_filled_level_eV": -5.62, "orbital_gap_eV": 3.81, "zero_point_energy_kJ_per_mol": 335.6, "entropy_at_298_K_J_per_mol_K": 427, "strongest_harmonic_infrared_bands_[cm⁻¹,km/mol]": [[823, 181], [1141, 726], [1209, 246], [3029, 204], [3098, 80]], "atoms_Å": "Si 0.000 0.000 0.000; C 1.445 -1.307 1.879; O 1.193 -0.985 0.527; H 1.682 -0.411 2.458; H 2.299 -1.983 1.908; H 0.588 -1.808 2.337; C 0.248 -0.805 -2.572; O 0.193 0.224 -1.608; H 0.373 -0.341 -3.551; H 1.093 -1.473 -2.386; H -0.674 -1.394 -2.581; C -0.594 2.602 0.453; O 0.165 1.447 0.743; H -0.453 2.915 -0.584; H -1.661 2.433 0.629; H -0.255 3.400 1.113"}}, {"species": "NEt2", "name": "diethylaminyl radical", "formula": "C4H10N", "smiles": "CC[N]CC", "spin": "doublet", "⟨S²⟩_in_ωB97M-V": 0.754}], "run_times": ["search over shapes, conformers and spins, with the learned potential OrbMol-v2, 3 runs (15 to 31 atoms): 29 to 216 s each on 4 vCPUs (AMD EPYC).", "PBE0-D3(BJ) relaxations and vibrations, in the DFT code (31 atoms): 197 s on 16 vCPUs (AMD EPYC).", "single points in four functionals, with PBE0's charges and bond orders, in the DFT code (31 atoms): 145 s on 16 vCPUs (AMD EPYC).", "PBE0-D3(BJ) relaxations and vibrations, in the DFT code (16 atoms): 60 s on 8 vCPUs (AMD EPYC).", "single points in four functionals, with PBE0's charges and bond orders, in the DFT code (16 atoms): 38 s on 8 vCPUs (AMD EPYC).", "PBE0-D3(BJ) relaxations and vibrations, in the DFT code (15 atoms): 48 s on 4 vCPUs (AMD EPYC).", "single points in four functionals, with PBE0's charges and bond orders, in the DFT code (15 atoms): 64 s on 4 vCPUs (AMD EPYC).", "CCSD(T) in a triple-zeta basis, and MP2 in a quadruple-zeta one, in the DFT code (31 atoms): 53 s on one H200.", "CCSD(T) in a triple-zeta basis, and MP2 in a quadruple-zeta one, in the DFT code, 2 runs (15 to 16 atoms): 129 to 532 s each on 16 vCPUs (AMD EPYC).", "PBE0-D3(BJ) single points of the two unrelaxed fragments, in the DFT code (16 atoms): 11 s on 8 vCPUs (AMD EPYC)."]}